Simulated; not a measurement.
{"formula": "YSc3Se6", "space_group": "P2_1/m", "property": "point defect", "of": {"defect": "N on Se's site", "site": ["Se", "2e", 0.4534, 0.25, 0.113]}, "method": {"name": "HSE06 supercell at one k-point, with the atoms held where r²SCAN left them after a search in PBEsol, and corrected for its size", "program": "VASP 6.6.1, with our DFT code for the band gap and the permittivities, and pydefect 0.10.1 for the correction"}, "notes": ["Only the nearest neighbours are listed, so longer bonds may be left out.", "A shallow level's depth isn't the hybrid's own, since the model takes its mass and permittivity from the study in r²SCAN."], "caution": "Some of these results are doubtful; see the notes after them.", "structure": {"cell": {"a": 11.561, "b": 3.909, "c": 11.381, "beta": 112.37}, "sites": [["Y", "2e", 0.0491, 0.25, 0.2056], ["Sc", "2e", 0.1662, 0.25, 0.5957], ["Sc", "2e", 0.437, 0.25, 0.338], ["Sc", "2e", 0.7058, 0.25, 0.9802], ["Se", "2e", 0.1064, 0.25, 0.9684], ["Se", "2e", 0.3923, 0.25, 0.5616], ["Se", "2e", 0.4534, 0.25, 0.113], ["Se", "2e", 0.7418, 0.25, 0.757], ["Se", "2e", 0.7911, 0.25, 0.2385], ["Se", "2e", 0.9264, 0.25, 0.5878]], "relaxed_in": "r²SCAN", "starting_structure": "a calculated one from the Alexandria database"}, "values": {"host_band_gap_eV": 1.17, "stable_charges": [0, -1], "transition_levels": [{"charges": "0/-1", "above_valence_band_eV": 0.03, "below_conduction_band_eV": 1.14, "kind": "shallow acceptor"}]}, "ground_state": {"method": "r²SCAN", "program": "our DFT code", "energy_above_hull_meV_per_atom": 38, "magnetic_order": "none"}, "notes_on_the_results": {"notes": ["Charges from +1 to −1 were calculated, in a supercell of 60 atoms whose images lie 11.4 Å apart. There, at one mean-value k-point, away from Γ, VASP relaxed twelve defect structures with PBEsol, and then, with r²SCAN, the best at each charge that the defect held. A relaxation stops, often at its first step in the second functional, once it is predicted to gain under 4 meV more in the first or 8 meV in the second, and that gain is counted. One that runs out of steps may have up to 50 meV left. The size correction (after Kumagai and Oba) uses a static permittivity of 18 to 22 by axis. Of three sites it is on the one that is lowest at a charge of −1, by 0.35 and 1.15 eV in PBEsol. Its other charges were started only there, and on another site its levels may differ. Of the six sites that Se has, only three were calculated.", "VASP then ran HSE06 on two of the defect's structures and on the perfect cell, with the atoms held. Those are the states that were stable in r²SCAN or might become so, and the hybrid hasn't tested any other charge. The valence-band top is the perfect cell's highest level, moved by r²SCAN's step from its k-point to the true top, and the gap of 1.2 eV is HSE06's by our DFT code.", "As the Fermi level rises through the gap, the defect's charge goes from 0 to −1. (0/−1) is shallow: no deeper state of its hole was found, and a hydrogen-like model with a calculated band mass of 0.73 free-electron masses binds it by roughly 0.025 eV. No positive state was found to be stable in the gap.", "Counting from the valence-band top, the study from r²SCAN's energies, in the same gap, has (0/−1) shallow, about 0.025 eV from the valence-band top by a hydrogen-like model.", "At a charge of −1, it has 3 Sc at 2.01 Å, where Se had 3 Sc at 2.62 Å, and lies 0.7 Å off the site.", "In HSE06 some of the charge is in a band at a charge of 0, so that state is left out.", "These further numbers aren't settled. A state at a charge of 0 isn't counted, since some of the charge is in a band. If it is counted, then by HSE06's own states, at 0 and −1, (0/−1) lies 0.01 eV above the valence-band top. The energy of so spread a hole depends on the cell. At its one k-point, the perfect crystal's highest filled level lies 0.20 eV below the valence-band top, and the hole gains up to 0.09 eV by exchange with itself.", "The remaining notes are on the crystal's structure and ground state.", "At its size, the gap in r²SCAN is typically 20 to 40% too narrow, by our tests, and can be under half the real one."], "on_the_method": {"known_error": "Only two deep acceptors' levels were checked, which were 0.06 and 0.13 eV deeper than measured."}}, "run_times": {"this_property": ["Our DFT code, r²SCAN single point (20 atoms, 24 k-points): 44 s on 4 vCPUs (Intel Xeon).", "Our DFT code, HSE06 single point (20 atoms, 48 k-points): 3.9 min on 32 vCPUs (Intel Xeon).", "Our DFT code, r²SCAN single point with band energies (20 atoms, 48 k-points, bands at 4 k-points): 11 s on 16 vCPUs (AMD EPYC).", "Our DFT code, r²SCAN DFPT Γ-point phonons, permittivity and Born charges with their ground state (20 atoms, 90 k-points, further k-points of its own for the field's response): 5.5 min on 16 vCPUs (AMD EPYC).", "pydefect, finite-size charge corrections, 12 runs: 2 to 3 s each on 4 vCPUs, summing to 25 s.", "Its runs, timed or not, include those on the perfect crystal, and the semilocal search for the defect's structures."]}}